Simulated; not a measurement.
{"formula": "K2Ca6Si4O15", "space_group": "P2/c", "property": "point defect", "of": {"defect": "K vacancy"}, "method": {"name": "DD-RSH-CAM supercell at one k-point, with the atoms held where r²SCAN left them after a search in PBEsol, and corrected for its size", "program": "VASP 6.6.1, with our DFT code for the band gap and the permittivities, and pydefect 0.10.1 for the correction"}, "notes": ["Charges from +1 to −1 were calculated, in a supercell of 108 atoms whose images lie 9.2 Å apart. There, at one mean-value k-point, away from Γ, VASP relaxed five defect structures with PBEsol, and then, with r²SCAN, the best at each charge that the defect held. A relaxation stops, often at its first step in the second functional, once it is predicted to gain under 4 meV more in the first or 8 meV in the second, and that gain is counted. One that runs out of steps may have up to 50 meV left. The size correction (after Kumagai and Oba) uses a static permittivity of 8.8 to 10.5 by axis.", "In our tests on nine oxides of Zn, Cd or main-group metals, DD-RSH-CAM's gap was always wider than the measured one, by 0.7 eV on average. So this gap may be too wide, and levels may lie nearer one edge or both than is given.", "The remaining notes are on the crystal's structure and ground state.", "The gap in r²SCAN is typically 20 to 30% too narrow, by our tests."], "caution": "Some of these results are doubtful; see the notes after them.", "structure": {"cell": {"a": 7.381, "b": 5.544, "c": 17.156, "beta": 90.33}, "sites": [["K", "4g", 0.0265, 0.2474, 0.417], ["Ca", "2e", 0, 0.7034, 0.25], ["Ca", "2f", 0.5, 0.6505, 0.25], ["Ca", "4g", 0.2455, 0.261, 0.5909], ["Ca", "4g", 0.4898, 0.2342, 0.4194], ["Si", "4g", 0.2241, 0.2114, 0.2369], ["Si", "4g", 0.2673, 0.2492, 0.9341], ["O", "2e", 0, 0.2574, 0.25], ["O", "4g", 0.0726, 0.252, 0.8876], ["O", "4g", 0.2464, 0.072, 0.7156], ["O", "4g", 0.2751, 0.0256, 0.9979], ["O", "4g", 0.2732, 0.3903, 0.1646], ["O", "4g", 0.2935, 0.4937, 0.9867], ["O", "4g", 0.3224, 0.3141, 0.3129], ["O", "4g", 0.4473, 0.2075, 0.8806]], "relaxed_in": "r²SCAN", "starting_structure": "a calculated one from the Open Quantum Materials Database"}, "values": {"host_band_gap_eV": 8.76, "stable_charges": [0, -1], "further_charges_may_be_stable": true, "transition_levels": [{"charges": "0/-1", "above_valence_band_eV": 2.34, "below_conduction_band_eV": 6.42}]}, "ground_state": {"method": "r²SCAN", "program": "our DFT code", "energy_above_hull_meV_per_atom": 0, "magnetic_order": "none"}, "notes_on_the_results": {"notes": ["VASP then ran DD-RSH-CAM on three of the defect's structures and on the perfect cell, with the atoms held. Those are the states that were stable in r²SCAN or might become so, and the hybrid hasn't tested any other charge. The valence-band top is the perfect cell's highest level, moved by r²SCAN's step from its k-point to the true top, and the gap of 8.8 eV is DD-RSH-CAM's by our DFT code. DD-RSH-CAM's share of exact exchange falls from 100% at short range to 34% at long range, which is the inverse of the crystal's electronic permittivity, and is half way between at 0.3 Å.", "As the Fermi level rises through the gap, the defect's charge goes from 0 to −1. (0/−1) lies 2.34 eV above the valence-band top and 6.42 eV below the conduction-band bottom. No positive state was found to be stable in the gap (but no starting structure put a second hole into the first one's distortion).", "Counting from the valence-band top, the study from r²SCAN's energies, in HSE06's gap of 6.7 eV, has (0/−1) at 1.51 eV. That puts (0/−1) 5.15 eV below HSE06's conduction-band bottom. That study's energy at a charge of 0 isn't plain r²SCAN's, whose self-interaction tends to spread a carrier. The trapped hole's energy is taken from its orbital, as calculated in the same structure without that carrier.", "At a charge of −1, its 9 nearest O (at first 2.71 to 3.20 Å away) move about 0.05 Å outwards, and its 2 nearest Si (at first 3.22 to 3.29 Å away) move by under 0.05 Å on average. At a charge of 0, with one unpaired electron and 75% of the atoms' spin on one O, its 9 nearest O (at first 2.71 to 3.20 Å away) move about 0.05 Å outwards, and its 2 nearest Si (at first 3.22 to 3.29 Å away) move about 0.05 Å inwards.", "At a charge of 0, DD-RSH-CAM leaves a force of 1.6 eV/Å, net of any in the perfect cell, on an atom, so that state might gain up to some tenths of an eV by relaxing. With self-interaction taken out, the study in r²SCAN traps a hole 1.51 eV from the valence-band top, at a charge of 0. Methods can differ by half an eV or more on such a carrier, even on one structure."], "on_the_method": {"known_error": "This sort of defect wasn't checked systematically, but donors' levels deeper than 0.1 eV were 0.4 eV from measured ones on average, and anion vacancies' 0.2 eV."}}, "run_times": {"this_property": ["Our DFT code, r²SCAN DFPT permittivity and Born charges with their ground state (54 atoms, 12 k-points, further k-points of its own for the field's response): 1.7 min on 16 vCPUs (Intel Xeon).", "Our DFT code, RPA@r²SCAN dielectric matrix at one q-point with its ground state (54 atoms, 2 k-points, 2,929 empty bands, 100 eV screening cutoff): 7.8 min on 16 vCPUs (Intel Xeon).", "Our DFT code, DD-RSH-CAM single point (54 atoms, 8 k-points): 7.1 min on 16 vCPUs (Intel Xeon).", "Our DFT code, DD-RSH-CAM's screened stand-in single point with band energies (54 atoms, 8 k-points, bands at 3 k-points): 11 min on 16 vCPUs (Intel Xeon).", "Our DFT code, r²SCAN single point (54 atoms, 12 k-points): 25 s on 4 vCPUs (AMD EPYC).", "Our DFT code, HSE06 single point with band energies (54 atoms, 8 k-points, bands at 3 k-points): 7.2 min on 16 vCPUs (AMD EPYC).", "Our DFT code, r²SCAN single point with band energies (54 atoms, 24 k-points, bands at 4 k-points): 17 s on 16 vCPUs (AMD EPYC).", "Our DFT code, r²SCAN DFPT Γ-point phonons, permittivity and Born charges with their ground state (54 atoms, 12 k-points, further k-points of its own for the field's response): 3.1 min on 16 vCPUs (AMD EPYC).", "pydefect, finite-size charge corrections, 15 runs: 2 to 5 s each on 4 vCPUs, summing to 51 s.", "Its runs, timed or not, include those on the perfect crystal, and the semilocal search for the defect's structures."]}}